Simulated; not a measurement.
{"formula": "YbPtIn", "space_group": "P-62m", "property": "plasma frequency and Fermi velocity", "method": {"name": "r²SCAN", "program": "The DFT code and BoltzTraP2 26.3.1", "known_error": "In our tests on 28 metals, its plasma frequencies missed the measured ones by 13% in the median and were mostly too high, most of all in the magnets Fe and FeSn, at 1.7 and 2.6 times the measured."}, "notes": ["BoltzTraP2 interpolated the bands from 1464 irreducible k-points. The sums over the Fermi surface are at 300 K, without spin–orbit coupling. The plasma frequency is Drude's, unscreened. All electrons are taken to have one mean free path λ, which isn't calculated. Correlations that make electrons heavier are left out.", "The remaining notes are on the crystal's structure and ground state.", "r²SCAN binds trivalent Yb too weakly, by about 0.6 eV for each Yb atom beyond its usual error, and divalent YbCl₂ by 0.4, in our tests against measurement. It also puts Yb's filled 4f levels too high, which narrows the gap of a compound of divalent Yb or closes it."], "caution": "The crystal's structure or ground state is in some doubt; see the notes after the results.", "structure": {"cell": {"a": 7.514, "c": 3.981}, "sites": [["Yb", "3f", 0.4061, 0, 0], ["Pt", "1a", 0, 0, 0], ["Pt", "2d", "1/3", "2/3", 0.5], ["In", "3g", 0.7412, 0, 0.5]], "relaxed_in": "r²SCAN", "starting_structure": "a calculated one from the Materials Project"}, "values": {"plasma_frequency_eV": 2.83, "rms_fermi_velocity_1e5_m_per_s": 2.72, "resistivity_times_mean_free_path_1e-16_ohm_m2": 18.9, "lowest_plasma_frequency_eV": 2.52, "highest_plasma_frequency_eV": 3.38, "resistivity_times_mean_free_path_along_best_axis_1e-16_ohm_m2": 14.8, "resistivity_times_mean_free_path_along_worst_axis_1e-16_ohm_m2": 21.9}, "ground_state": {"method": "r²SCAN", "program": "dft", "energy_above_hull_meV_per_atom": 0, "magnetic_order": "none"}, "notes_on_the_results": {"notes": ["The plasma frequency is 2.52 eV in the ab plane and 3.38 along c, with a root mean square of 2.83. On their own k-mesh, these sums have 0.90 states per eV and atom at the Fermi level.", "The resistivity times λ is 21.9 × 10⁻¹⁶ Ω m² in the ab plane and 14.8 along c, with a harmonic mean of 18.9.", "The remaining notes are on the crystal's structure and ground state.", "Spin–orbit coupling takes the ground state's density of states at the Fermi level from 0.88 to 1.66 per eV per atom. So large a change may come from a sharp peak, and is then unreliable."]}, "run_times": {"this_property": ["r²SCAN single point with band energies, 2 runs (9 atoms, 270 k-points): 42 s (bands at 49 k-points) and 65 s (bands at 108 k-points) on 4 vCPUs (AMD EPYC).", "r²SCAN single point with band energies, 8 runs (9 atoms, 270 k-points): from 23 s (bands at 228 k-points) to 90 s (bands at 732 k-points) on 16 vCPUs (AMD EPYC), summing to 7.7 min.", "BoltzTraP2, band interpolation and Boltzmann transport, 5 runs (9 atoms, 27 bands): from 11 s (49 irreducible k-points) to 32 s (1,464 irreducible k-points) on 4 vCPUs (AMD EPYC), summing to 90 s.", "Together these used 2.3 vCPU-hours."]}}